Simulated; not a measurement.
{"formula": "Hf2TiN2", "space_group": "C2/m", "property": "dilute substitutional solute", "of": {"solute": "O", "on_the_site_of": "N"}, "method": {"name": "r²SCAN supercell, relaxed in a fixed cell and corrected for its strain", "program": "dft", "known_error": "In pure non-magnetic metals, plain r²SCAN missed 22 measured heats of solution by 0.13 eV on average and up to 0.5, 32 changes of volume by 0.6 Å³ and up to 3.8, with transition metals' the worst, and 18 bindings with a vacancy by 0.07 eV and up to 0.2, and all three heats at saturation were 0.3 to 0.7 eV too high; no compound was checked."}, "notes": ["One atom of O took the place of one of N in a supercell of 60 atoms that repeats every 9.3 Å, and the atoms were relaxed in the fixed cell. Each of two unlike sites was calculated.", "An element's sites are numbered in the order in which the structure lists them.", "The values leave out spin–orbit coupling."], "structure": {"cell": {"a": 10.046, "b": 4.618, "c": 6.15, "beta": 114.09}, "sites": [["Hf", "4i", 0.0182, 0, 0.2659], ["Hf", "4i", 0.3258, 0, 0.8957], ["Ti", "4i", 0.3525, 0, 0.3972], ["N", "4i", 0.1696, 0, 0.0856], ["N", "4i", 0.4943, 0, 0.7496]], "relaxed_in": "r²SCAN", "starting_structure": "a calculated one from the Alexandria database"}, "values": {"replaces": "N", "site": ["N", "4i", 0.4943, 0, 0.7496], "heat_of_solution_from_its_element_eV": -5.15, "chemical_potential_of_the_replaced_atom_for_that_heat_from_its_element_eV": -3.84, "heat_of_solution_at_saturation_eV": 0.5, "change_of_volume_Å3_per_solute_atom": -0.6}, "ground_state": {"method": "r²SCAN", "program": "dft", "energy_above_hull_meV_per_atom": 28, "magnetic_order": "none"}, "notes_on_the_results": {"notes": ["Its heat of solution on N2 is −5.15 eV, counted from O₂ molecules, so dissolving it gives off heat. By these energies the host lies above a mixture of other phases, and so can't grow in equilibrium. The conditions that those would set stand in for its growth, and of them the one that favours the solute most is taken, with a chemical potential, counted from the element at 0 K, of −3.84 eV for N, in equilibrium with solid Hf₃N₂ from the Materials Project and solid Hf₃N from Alexandria. The heat would be −5.02 eV on N1. At saturation the heat on N2 is 0.50 eV, with chemical potentials, counted from the elements at 0 K, of −5.64 eV for O and −3.84 eV for N, in equilibrium with solid Hf₃N₂ from the Materials Project, solid Hf₃N from Alexandria and solid HfO₂ from the Materials Project. That heat depends on how stable solid Hf₃N really is, for which only a predicted structure was used. The higher the heat at saturation, the less dissolves there. The other elements' sites weren't calculated, and may be cheaper. The host lies 28 meV per atom above its competing phases of other formulas, and is taken as level with them for the chemical potentials, which is a convention: setting them by the host and some of those phases could move a heat by many times that much.", "With the O on N2, relaxing moves the nearest atoms: 2 Ti by 0.01 Å outwards; 4 Hf by 0.06 Å outwards on average. The O ends 0.05 Å off the site, and as nearest neighbours has 2 Ti at 2.11 Å and 4 Hf at 2.24 to 2.35 Å. By the cell's stress and the host's bulk modulus, each atom of O would shrink the crystal by 0.6 Å³, or 5% of a mean atom's volume. This state has no moments, and no run started with one on the solute.", "On N1 the O would change the volume by −0.3 Å³, and has 1 Ti at 2.08 Å and 5 Hf at 2.25 to 2.37 Å.", "No site between the atoms was calculated. Each cell was relaxed again after the O had been pushed 0.3 Å off its place, so that no symmetry could hold it. That gained no more than 0.02 eV. A lower form may still have been missed. Zero-point motion and the entropy of vibrations are left out."]}, "run_times": {"this_property": ["Choice of a supercell: 3 s on 16 vCPUs (AMD EPYC).", "r²SCAN single point (10 atoms, 1,134 k-points): 52 s on 16 vCPUs (AMD EPYC).", "r²SCAN single point, 6 runs: from 39 s (10 atoms, 1,134 k-points) to 3.7 min (60 atoms, 189 k-points) on 16 vCPUs, summing to 12 min.", "r²SCAN relaxation in a fixed cell, 6 runs (60 atoms, 3×3×3 k-mesh): from 47 s (4 steps) to 2.8 min (5 steps) on 16 vCPUs, summing to 7.8 min.", "Together these used 5.6 vCPU-hours.", "Its runs, timed or not, include those on the perfect crystal, but not any shared ones behind its elements' energies and its competing phases."]}}